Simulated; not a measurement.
{"material": "amorphous SiO₂/largely crystalline HfO₂ with an oxide layer of 75% Ag and 25% Mo", "family": "dipole layers between amorphous silica and largely crystalline hafnia", "design": {"dopant": "Mo", "codopant": "Ag", "share": 75}, "added_cations_1e14_per_cm2": {"Ag": 5.44, "Mo": 1.81}, "method": "Learned potentials made this structure. NEP89 quenched the two films, and PET-MAD relaxed them, and then, with every mass set to 25 u, melted the middle of the stack at 5000 K, held it at 3200 K for 4.5 ps, cooled it to 1400 K in 9 ps and then to 100 K, and relaxed it. r²SCAN at 500 eV (PAW, Γ point, dipole correction) then relaxed it for up to 12 steps, towards 0.12 eV/Å. Atoms tagged 0 stayed where the potentials put them, and those tagged 2 moved as one body. The undoped stacks' and crystalline oxides' values were calculated beforehand in the DFT code, with the same PAW files. A threshold shift is the vacuum step of a blank, which is the same stack with a layer of HfO₂, less this stack's.", "check_against_measurements": "This method missed its check: for six elements, differences between mean shifts were 0.32 V off, where 0.25 was allowed and predicting no change gives 0.44. That supports a large change's direction, and not its size. The other quantities are unchecked. No measured shift was compared for Ag. No measured shift was compared for Mo.", "limits": "There is no silicon channel, gate metal or fixed charge, and the layer was put at the interface by hand. The potentials have no explicit long-range electrostatics. PET-MAD's energies favour large dipoles more than r²SCAN's do, so it probably exaggerates differences between layers. The slab's free faces can set its gap. The melt's height is fixed by an assumed volume for each oxide, which the added thickness mostly repeats.", "note": "This is one small glass. Its step scatters from glass to glass by 0.6 to 1.2 V, depending on the layer, so only the mean of many is a prediction. A state's shares are as the DFT code divides it among the atoms, and another division would give other shares.", "zero_of_the_shifts": "The blank only adds HfO₂ to HfO₂, which should shift nothing, yet its vacuum step lies 0.26 ± 0.05 V from that of the stack with no layer, for an unknown cause. So the zero of these shifts is unsure by about that much, and those from the blank were mostly more negative than the measured ones.", "threshold_shift_of_all_cells_V": {"mean": -0.892, "standard_error": 0.084, "cells": 124, "mean_from_the_stack_with_no_layer": -0.617}, "r2SCAN": {"vacuum_step_hafnia_less_silica_eV": -0.661, "slab_gap_eV": 1.94, "highest_filled_state_shares": {"O": 0.44, "Si": 0.0, "Hf": 0.03, "Ag": 0.53, "Mo": 0.0}, "lowest_empty_state_shares": {"O": 0.37, "Si": 0.01, "Hf": 0.03, "Ag": 0.02, "Mo": 0.57}, "threshold_shift_V": -0.931, "largest_force_left_eV_per_angstrom": 0.097, "dopants": {"Ag": {"effective_coordination_number": 4.11, "oxygen_bond_angstrom": 2.375, "share_of_its_oxygens_on_Si": 0.2, "share_of_its_oxygens_on_Hf": 0.7}, "Mo": {"effective_coordination_number": 4.12, "oxygen_bond_angstrom": 1.785, "share_of_its_oxygens_on_Si": 0.22, "share_of_its_oxygens_on_Hf": 0.56}}, "Si_O_Si_bridges": 46, "oxygens_on_one_Si": 4, "O_O_bonds": 0}, "structure_from_the_learned_potentials": {"cell_angstrom": [10.5, 10.5, 29.0], "elements": "O O O Si O Si O Si O O O Si Si O Si O Si O O Si O O O Si Si O O O Si Si O Si O Si O Si O Si O Si O O Si O Si O O O O Si O O O O O O O O O O Si O Si O Si O O O O O Si O O O O O Hf O Hf Hf Hf Hf O O O O Hf O O Hf O O Hf O O Hf O O Hf O O O Hf O O O O Hf O Hf Hf O O O Hf O Hf O Hf O Hf O O Hf O O O O O O O O O O Hf Hf O Hf O Hf O O Hf O O Ag Ag O O O Ag O Mo O Ag Mo O O Ag O Ag", "tags": "00010110010111000001011011011100011010101001101101001010110000110101000111112111221121212222221222112111212122122211121211122221211211212212211211111111111111111", "positions_angstrom": [[5.747, 2.725, 7.758], [1.735, 3.892, 5.789], [0.318, 4.396, 7.936], [6.176, 3.207, 9.226], [6.294, 5.914, 7.618], [4.784, 4.149, 11.74], [1.656, 3.603, 10.02], [0.259, 4.372, 6.308], [9.318, 0.576, 5.528], [8.254, 4.986, 12.558], [5.131, 6.697, 5.522], [9.568, 8.686, 11.208], [0.714, 4.826, 9.45], [1.428, 1.651, 11.797], [8.843, 1.992, 6.188], [10.344, 5.91, 5.905], [7.461, 5.685, 8.72], [9.013, 8.357, 6.168], [1.593, 8.544, 7.892], [6.43, 9.144, 11.267], [6.5, 4.325, 5.567], [5.548, 8.831, 9.945], [10.415, 9.79, 12.041], [5.953, 2.95, 6.169], [1.477, 7.875, 9.355], [6.195, 7.997, 12.387], [3.918, 0.04, 8.754], [9.946, 5.047, 10.453], [8.794, 5.851, 11.324], [4.154, 8.931, 9.121], [9.634, 3.344, 5.698], [9.035, 6.769, 6.37], [1.346, 0.962, 8.56], [2.445, 2.692, 11.114], [5.78, 0.064, 11.846], [6.416, 5.857, 5.989], [0.061, 8.377, 9.95], [2.049, 9.017, 6.409], [6.362, 1.83, 10.063], [10.226, 0.905, 8.591], [7.594, 6.287, 10.235], [4.352, 7.884, 7.861], [3.193, 3.701, 6.517], [1.517, 6.249, 9.37], [5.636, 6.814, 13.332], [0.735, 9.336, 5.552], [2.881, 8.413, 10.03], [5.174, 5.522, 12.446], [9.304, 1.963, 7.757], [5.302, 1.494, 11.264], [8.743, 6.346, 7.942], [9.842, 10.011, 7.864], [7.52, 0.047, 17.753], [4.4, 3.028, 5.604], [8.03, 9.252, 10.934], [3.531, 5.275, 6.998], [5.136, 4.142, 10.126], [4.468, 7.341, 14.291], [7.236, 1.981, 5.853], [2.794, 10.474, 6.517], [9.833, 9.723, 6.264], [7.792, 6.409, 5.414], [10.451, 0.916, 11.783], [5.544, 2.778, 12.305], [3.943, 6.858, 6.625], [9.884, 1.075, 10.208], [7.516, 4.09, 9.037], [9.386, 7.251, 11.937], [2.828, 7.73, 5.811], [3.059, 2.506, 7.64], [2.815, 0.906, 7.869], [2.127, 2.864, 19.938], [9.139, 0.396, 19.641], [5.297, 0.192, 16.247], [9.098, 8.091, 19.899], [0.455, 7.922, 18.182], [0.404, 5.742, 23.155], [6.772, 6.27, 14.377], [7.27, 6.77, 19.549], [9.151, 3.987, 18.11], [2.155, 8.406, 22.051], [7.403, 5.743, 23.155], [0.054, 5.502, 17.577], [5.667, 2.853, 19.975], [7.405, 6.995, 21.572], [3.994, 2.491, 17.496], [9.154, 8.406, 22.054], [5.606, 5.739, 19.571], [7.402, 4.271, 21.768], [5.651, 3.155, 22.058], [0.403, 9.521, 21.768], [9.152, 4.595, 23.583], [7.405, 0.49, 23.161], [7.402, 1.744, 21.58], [5.479, 0.461, 19.272], [0.404, 0.49, 23.162], [5.658, 9.843, 23.583], [2.154, 4.593, 23.585], [0.245, 7.008, 16.201], [3.986, 5.887, 17.445], [7.406, 9.524, 21.764], [5.617, 8.275, 19.888], [5.809, 9.377, 18.123], [1.949, 5.921, 15.372], [5.648, 1.787, 23.534], [2.409, 0.497, 19.14], [2.152, 7.035, 23.523], [0.292, 6.488, 19.527], [5.653, 7.038, 23.525], [3.902, 5.742, 23.154], [3.44, 7.067, 15.96], [3.9, 4.269, 21.765], [9.152, 9.842, 23.586], [9.155, 1.785, 23.534], [0.402, 1.494, 19.326], [0.291, 10.459, 17.828], [9.125, 9.262, 18.135], [2.151, 1.783, 23.536], [7.388, 1.521, 19.416], [5.651, 4.597, 23.58], [3.889, 1.881, 19.551], [9.408, 8.442, 16.263], [2.477, 0.361, 16.302], [2.151, 3.152, 22.06], [0.403, 6.994, 21.57], [3.904, 6.995, 21.57], [2.156, 9.84, 23.581], [8.904, 5.511, 19.484], [9.156, 7.036, 23.527], [7.507, 2.814, 17.863], [2.366, 8.325, 19.845], [0.403, 1.742, 21.578], [2.135, 5.747, 19.539], [1.877, 8.3, 16.181], [9.152, 3.155, 22.059], [3.854, 6.805, 19.377], [3.9, 1.744, 21.578], [5.656, 8.406, 22.051], [0.12, 2.679, 17.703], [3.906, 0.49, 23.161], [3.908, 9.522, 21.767], [7.279, 7.984, 17.945], [2.0, 9.328, 18.064], [0.404, 4.27, 21.768], [3.995, 8.47, 17.678], [7.548, 1.495, 15.898], [7.99, 2.656, 12.286], [3.826, 2.231, 14.623], [3.753, 1.725, 10.77], [9.193, 2.908, 19.891], [5.746, 4.319, 17.772], [8.016, 3.347, 14.658], [8.165, 5.097, 14.76], [8.009, 5.128, 16.556], [10.309, 1.213, 15.233], [3.915, 1.316, 16.109], [9.702, 1.52, 13.067], [3.188, 3.861, 12.033], [2.613, 4.05, 14.656], [9.793, 5.794, 14.715], [2.169, 4.184, 17.675]]}, "structure_after_r2SCAN": {"cell_angstrom": [10.5, 10.5, 29.0], "elements": "O O O Si O Si O Si O O O Si Si O Si O Si O O Si O O O Si Si O O O Si Si O Si O Si O Si O Si O Si O O Si O Si O O O O Si O O O O O O O O O O Si O Si O Si O O O O O Si O O O O O Hf O Hf Hf Hf Hf O O O O Hf O O Hf O O Hf O O Hf O O Hf O O O Hf O O O O Hf O Hf Hf O O O Hf O Hf O Hf O Hf O O Hf O O O O O O O O O O Hf Hf O Hf O Hf O O Hf O O Ag Ag O O O Ag O Mo O Ag Mo O O Ag O Ag", "tags": "00010110010111000001011011011100011010101001101101001010110000110101000111112111221121212222221222112111212122122211121211122221211211212212211211111111111111111", "positions_angstrom": [[5.747, 2.725, 7.758], [1.735, 3.892, 5.789], [0.318, 4.396, 7.936], [6.161, 3.231, 9.208], [6.294, 5.914, 7.618], [4.706, 4.236, 11.612], [1.563, 3.586, 10.0], [0.259, 4.372, 6.308], [9.318, 0.576, 5.528], [8.067, 5.05, 12.399], [5.131, 6.697, 5.522], [9.565, 8.745, 11.189], [0.682, 4.849, 9.447], [1.409, 1.658, 11.781], [8.843, 1.992, 6.188], [10.344, 5.91, 5.905], [7.461, 5.685, 8.72], [9.013, 8.357, 6.168], [1.593, 8.544, 7.892], [6.45, 9.249, 11.21], [6.5, 4.325, 5.567], [5.583, 8.913, 9.886], [10.413, 9.832, 12.039], [5.953, 2.95, 6.169], [1.493, 7.884, 9.364], [6.223, 8.084, 12.29], [3.918, 0.04, 8.754], [9.899, 5.105, 10.421], [8.737, 5.932, 11.255], [4.167, 8.941, 9.111], [9.634, 3.344, 5.698], [9.035, 6.769, 6.37], [1.346, 0.962, 8.56], [2.401, 2.708, 11.084], [5.774, 0.144, 11.827], [6.416, 5.857, 5.989], [0.09, 8.412, 9.959], [2.049, 9.017, 6.409], [6.346, 1.871, 10.061], [10.226, 0.905, 8.591], [7.548, 6.373, 10.177], [4.352, 7.884, 7.861], [3.193, 3.701, 6.517], [1.511, 6.257, 9.374], [5.475, 6.931, 13.119], [0.735, 9.336, 5.552], [2.905, 8.409, 10.026], [5.048, 5.676, 12.174], [9.304, 1.963, 7.757], [5.272, 1.572, 11.261], [8.743, 6.346, 7.942], [9.842, 10.011, 7.864], [7.203, 0.212, 17.305], [4.4, 3.028, 5.604], [8.05, 9.348, 10.882], [3.531, 5.275, 6.998], [5.077, 4.172, 10.007], [4.233, 7.52, 13.919], [7.236, 1.981, 5.853], [2.794, 10.474, 6.517], [9.833, 9.723, 6.264], [7.792, 6.409, 5.414], [10.423, 0.952, 11.756], [5.492, 2.905, 12.237], [3.943, 6.858, 6.625], [9.872, 1.076, 10.18], [7.516, 4.09, 9.037], [9.341, 7.306, 11.893], [2.828, 7.73, 5.811], [3.059, 2.506, 7.64], [2.815, 0.906, 7.869], [1.845, 3.047, 19.473], [8.837, 0.591, 19.162], [4.95, 0.196, 15.78], [8.801, 8.299, 19.437], [0.149, 8.121, 17.724], [0.112, 5.957, 22.697], [6.486, 6.305, 14.219], [7.004, 6.945, 19.096], [8.902, 4.167, 17.732], [1.862, 8.621, 21.592], [7.11, 5.957, 22.697], [-0.188, 5.685, 17.181], [5.366, 3.04, 19.506], [7.112, 7.21, 21.113], [3.788, 2.567, 17.02], [8.861, 8.62, 21.595], [5.336, 5.927, 19.116], [7.109, 4.486, 21.309], [5.358, 3.37, 21.599], [0.11, 9.736, 21.309], [8.859, 4.809, 23.124], [7.112, 0.705, 22.703], [7.109, 1.959, 21.121], [5.176, 0.63, 18.812], [0.111, 0.704, 22.703], [5.365, 10.058, 23.124], [1.861, 4.807, 23.127], [-0.022, 7.187, 15.782], [3.677, 6.018, 17.019], [7.113, 9.738, 21.306], [5.345, 8.463, 19.441], [5.506, 9.532, 17.669], [1.693, 6.08, 14.933], [5.356, 2.002, 23.075], [2.114, 0.667, 18.704], [1.859, 7.25, 23.065], [0.032, 6.703, 19.093], [5.36, 7.252, 23.067], [3.609, 5.957, 22.695], [3.161, 7.228, 15.552], [3.607, 4.484, 21.307], [8.859, 10.056, 23.127], [8.862, 2.0, 23.075], [0.115, 1.666, 18.902], [-0.005, 10.643, 17.367], [8.82, 9.431, 17.664], [1.858, 1.997, 23.078], [7.073, 1.699, 18.966], [5.358, 4.812, 23.121], [3.603, 2.049, 19.096], [9.123, 8.606, 15.796], [2.158, 0.51, 15.902], [1.858, 3.367, 21.602], [0.11, 7.209, 21.112], [3.611, 7.21, 21.112], [1.863, 10.055, 23.122], [8.653, 5.709, 19.096], [8.863, 7.25, 23.069], [7.258, 2.996, 17.453], [2.03, 8.493, 19.404], [0.11, 1.957, 21.12], [1.862, 5.934, 19.125], [1.601, 8.464, 15.744], [8.859, 3.369, 21.601], [3.575, 6.976, 18.947], [3.608, 1.958, 21.12], [5.363, 8.621, 21.593], [-0.144, 2.849, 17.281], [3.613, 0.704, 22.702], [3.615, 9.737, 21.308], [6.984, 8.152, 17.48], [1.703, 9.501, 17.62], [0.111, 4.484, 21.31], [3.688, 8.592, 17.274], [7.347, 1.54, 15.484], [7.994, 2.756, 12.03], [3.509, 2.3, 14.156], [3.724, 1.76, 10.744], [8.936, 3.091, 19.47], [5.45, 4.48, 17.293], [7.825, 3.428, 14.455], [7.93, 5.175, 14.529], [7.756, 5.331, 16.313], [10.207, 1.298, 15.151], [3.632, 1.398, 15.648], [9.6, 1.607, 12.949], [3.124, 3.94, 11.913], [2.356, 4.156, 14.428], [9.56, 5.85, 14.428], [1.899, 4.309, 17.301]]}, "run_times": ["melt and quench of 2 cells with the learned potential PET-MAD, 64 runs (161 atoms): 1,907 to 6,423 s each on 4 vCPUs (AMD EPYC, Intel Xeon).", "r²SCAN relaxation, 124 runs (161 atoms): 119 to 1,151 s each on 16 vCPUs (AMD EPYC, Intel Xeon).", "HSE06 single point, 4 runs (161 atoms): 482 to 932 s each on 16 vCPUs (AMD EPYC, Intel Xeon)."]}